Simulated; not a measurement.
{"formula": "Rb2AcOsO6", "space_group": "Fm-3m", "property": "band gap", "method": {"name": "HSE06, without phonons or spin–orbit coupling", "program": "dft", "known_error": "In our one test on a magnet of a 4d or 5d metal HSE06's gap was about 2 eV wider than the measured one, and in 44 magnetic insulators of 3d metals it missed by 0.7 eV on average."}, "notes": ["The least direct gap is taken within one spin.", "HSE06's band edges were sought on its k-mesh, at points where the ground state's bands lie at or near their edges, and where its own levels pointed to a narrower gap. So a place that symmetry doesn't fix is usually taken from those bands, and is only rough.", "HSE06 with spin–orbit coupling isn't set up here for magnets.", "Spin–orbit coupling, which is left out, may change this gap.", "An atomic sphere holds only a third to three quarters of a 4d or 5d ion's spin.", "Coordinates of k are in the reciprocal axes of the conventional cell.", "The remaining notes are on the crystal's structure and ground state.", "Without a U, r²SCAN can turn an insulating oxide or halide with moments into a metal.", "The magnetic orders were compared without spin–orbit coupling, which is strong on Os, and can change which is lowest.", "r²SCAN can give a metal moments that are too large, or that the real one lacks, and can choose the wrong order."], "caution": "Some of these results are doubtful; see the notes after them.", "values": {"band_gap_eV": 0.89, "gap_type": "indirect", "valence_top_at": "near k = (0.6, 0.6, 0.2)", "conduction_bottom_at": "Γ", "least_direct_gap_eV": 1.17, "least_direct_gap_at": "near k = (0.47, 0.19, 0.19)", "band_gap_with_spin_orbit_eV": null, "sizes_of_the_largest_moments_within_atomic_spheres_μB": {"Os": 0.44}}, "structure": {"cell": {"a": 8.712}, "sites": [["Rb", "8c", 0.25, 0.25, 0.25], ["Ac", "4a", 0, 0, 0], ["Os", "4b", 0.5, 0.5, 0.5], ["O", "24e", 0.2838, 0, 0]], "relaxed_in": "r²SCAN", "starting_structure": "a calculated one from the Alexandria database"}, "ground_state": {"method": "r²SCAN", "program": "dft", "energy_above_hull_meV_per_atom": 16, "band_gap_eV": 0.0, "band_gap_with_spin_orbit_eV": 0.0, "magnetic_order": "ferromagnetic"}, "notes_on_the_results": {"notes": ["Both edges belong to the majority spin.", "HSE06's state is the lower of two that were found with the d or f orbitals filled differently, by 21 meV per atom.", "HSE06 can hold up moments and open a false gap in a compound of a 4d or 5d metal that is really a metal, as many ruthenates and molybdates are.", "The structure was relaxed as a metal's, since r²SCAN leaves it no gap.", "The remaining notes are on the crystal's structure and ground state.", "The Os ions lie on a symmetry axis and, by a rough count from the net moment, may have their d level partly filled. Uniform strains that split it led to no clearly lower state, but no run started from a Jahn–Teller distortion that alternates from ion to ion. So r²SCAN could have missed a gap that needs such a distortion, or an order of the orbitals or charges."]}, "run_times": {"this_property": ["HSE06 single point with band energies, 4 runs (10 atoms, 5×5×5 k-mesh, spin-polarised): from 64 s (bands at 5 k-points) to 88 s (bands at 15 k-points) on 32 vCPUs (Intel Xeon), summing to 5.2 min.", "PBEsol+U single point, 4 runs (10 atoms, 16 k-points, spin-polarised): 9 to 11 s each on 4 vCPUs (Intel Xeon), summing to 40 s.", "PBEsol+U search for the lowest filling of the orbitals (10 atoms, 16 k-points, spin-polarised, light settings): 77 s on 4 vCPUs (Intel Xeon).", "Together these used 2.9 vCPU-hours."]}}